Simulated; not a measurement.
{"series": "Permittivity and gap: perovskite SrTiO₃ with 1 Na for Sr and 1 M for Ti in 8 formula units, with its cations in a quasi-random order, stress-free", "what_changes": "M", "about": "These values are gathered from the members' own records, and the series may have further members that aren't given here. A pair of members is compared in the methods that have both. The methods disagree on it if two put it in opposite orders, each by more than any stated margin, and it's otherwise too close to tell if one is within that margin. Signs are counted likewise. A percentage is null where the mean size is within the margin. Agreement between methods doesn't show that they're right.", "quantities": [{"quantity": "1000 over the mean static permittivity", "methods_and_checks": ["DFT in VASP at 0 K, in small ordered cells, from structures that the learned potential PET-MAD proposed. Each functional has its own relaxations. A ferroelectric cell's permittivity is that of one frozen domain. So a dopant or strain that makes it more polar can lower it here, and yet raise it at room temperature, by bringing the Curie point nearer. No such permittivity has a check against measurements. Of the checks against measurements that bear on such cells, r²SCAN+rVV10 passed 2 and missed 3, as the members' records say. It missed the check of changes with doping and alloying. A doped cell is one arrangement in one shape of cell, either of which can decide the sign of a change. Undoped SrTiO₃ is slightly ferroelectric here in r²SCAN+rVV10 and PBEsol, but not in the LDA, so a change that undoes this can raise its permittivity. The real crystal isn't polar even when cold, because of its ions' quantum motion, which is left out here."], "members": [{"member": "Nb", "note": "By formal charges, its ions' shifts give a polarisation in µC/cm² of 14.3 in r²SCAN+rVV10, 15.9 in PBEsol and 11.4 in the LDA. Its own record lists a doubt.", "r²SCAN+rVV10": 7.0, "PBEsol": 7.3, "LDA": 5.6}, {"member": "Ta", "note": "By formal charges, its ions' shifts give a polarisation in µC/cm² of 13.3 in r²SCAN+rVV10, 14.6 in PBEsol and 10.3 in the LDA. Its own record lists a doubt.", "r²SCAN+rVV10": 7.4, "PBEsol": 7.4, "LDA": 5.0}], "agreement": {"margin": 0.3, "all methods": {"on_each_member's_sign": {"agree": 2, "disagree": 0}, "on_each_pair's_order": {"agree": 0, "disagree": 1}}, "PBEsol against r²SCAN+rVV10": {"on_each_member's_sign": {"agree": 2, "disagree": 0}, "on_each_pair's_order": {"agree": 0, "disagree": 0, "too_close_to_tell": 1}, "mean_difference": 0.15, "mean_absolute_difference_as_percent_of_the_mean_size": 2.1, "mean_absolute_difference_in_changes_between_members_as_percent_of_their_mean_size": 75.0}, "LDA against r²SCAN+rVV10": {"on_each_member's_sign": {"agree": 2, "disagree": 0}, "on_each_pair's_order": {"agree": 0, "disagree": 1}, "mean_difference": -1.9, "mean_absolute_difference_as_percent_of_the_mean_size": 26.4, "mean_absolute_difference_in_changes_between_members_as_percent_of_their_mean_size": 250.0}}}, {"quantity": "the permittivity between fields of ±1 MV/cm along the most polarisable axis", "methods_and_checks": ["DFT in VASP at 0 K, in small ordered cells, from structures that the learned potential PET-MAD proposed. Each functional has its own relaxations. Of the checks against measurements that bear on such cells, r²SCAN+rVV10 passed none and missed 1, as the members' records say. A doped cell is one arrangement in one shape of cell, either of which can decide the sign of a change."], "members": [{"member": "Nb", "note": "The field switches it in every functional. Its own record lists a doubt.", "r²SCAN+rVV10": 228.0, "PBEsol": 244.0, "LDA": 212.0}, {"member": "Ta", "note": "The field switches it in every functional. Its own record lists a doubt.", "r²SCAN+rVV10": 218.0, "PBEsol": 236.0, "LDA": 204.0}], "agreement": {"margin": 6.4, "all methods": {"on_each_member's_sign": {"agree": 2, "disagree": 0}, "on_each_pair's_order": {"agree": 1, "disagree": 0}}, "PBEsol against r²SCAN+rVV10": {"on_each_member's_sign": {"agree": 2, "disagree": 0}, "on_each_pair's_order": {"agree": 1, "disagree": 0}, "mean_difference": 17.0, "mean_absolute_difference_as_percent_of_the_mean_size": 7.6, "mean_absolute_difference_in_changes_between_members_as_percent_of_their_mean_size": 20.0}, "LDA against r²SCAN+rVV10": {"on_each_member's_sign": {"agree": 2, "disagree": 0}, "on_each_pair's_order": {"agree": 1, "disagree": 0}, "mean_difference": -15.0, "mean_absolute_difference_as_percent_of_the_mean_size": 6.7, "mean_absolute_difference_in_changes_between_members_as_percent_of_their_mean_size": 20.0}}}, {"quantity": "the gap, in eV", "methods_and_checks": ["DFT in VASP at 0 K, in small ordered cells, from structures that the learned potential PET-MAD proposed. Each functional has its own relaxations, but for the hybrids and any G₀W₀, which are on the r²SCAN+rVV10 structures. Of the checks against measurements that bear on such cells, HSE06 passed 1 and missed none, as the members' records say. A doped cell is one arrangement in one shape of cell, either of which can decide the sign of a change."], "members": [{"member": "Nb", "note": "Its own record lists a doubt.", "r²SCAN+rVV10": 2.34, "PBEsol": 1.98, "LDA": 1.91, "HSE06": 3.42, "dielectric-dependent hybrid": 3.42}, {"member": "Ta", "note": "Its own record lists a doubt.", "r²SCAN+rVV10": 2.45, "PBEsol": 2.07, "LDA": 1.99, "HSE06": 3.55, "dielectric-dependent hybrid": 3.55}], "agreement": {"margin": 0.02, "all methods": {"on_each_member's_sign": {"agree": 2, "disagree": 0}, "on_each_pair's_order": {"agree": 1, "disagree": 0}}, "PBEsol against r²SCAN+rVV10": {"on_each_member's_sign": {"agree": 2, "disagree": 0}, "on_each_pair's_order": {"agree": 1, "disagree": 0}, "mean_difference": -0.37, "mean_absolute_difference_as_percent_of_the_mean_size": 15.4, "mean_absolute_difference_in_changes_between_members_as_percent_of_their_mean_size": 18.2}, "LDA against r²SCAN+rVV10": {"on_each_member's_sign": {"agree": 2, "disagree": 0}, "on_each_pair's_order": {"agree": 1, "disagree": 0}, "mean_difference": -0.445, "mean_absolute_difference_as_percent_of_the_mean_size": 18.6, "mean_absolute_difference_in_changes_between_members_as_percent_of_their_mean_size": 27.3}, "HSE06 against r²SCAN+rVV10": {"on_each_member's_sign": {"agree": 2, "disagree": 0}, "on_each_pair's_order": {"agree": 1, "disagree": 0}, "mean_difference": 1.09, "mean_absolute_difference_as_percent_of_the_mean_size": 45.5, "mean_absolute_difference_in_changes_between_members_as_percent_of_their_mean_size": 18.2}, "dielectric-dependent hybrid against r²SCAN+rVV10": {"on_each_member's_sign": {"agree": 2, "disagree": 0}, "on_each_pair's_order": {"agree": 1, "disagree": 0}, "mean_difference": 1.09, "mean_absolute_difference_as_percent_of_the_mean_size": 45.5, "mean_absolute_difference_in_changes_between_members_as_percent_of_their_mean_size": 18.2}}}]}